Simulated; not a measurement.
{"formula": "RbWCl6", "space_group": "C2/c", "property": "magnetic ground state among collinear orders", "method": {"name": "r²SCAN+U+rVV10 (U = 3 eV on W)", "program": "dft", "known_error": "On oxides and halides with a U in our tests, it told rightly whether a magnet has a net moment or is an antiferromagnet in 158 of 184, missed measured ordered moments by 0.3 μB on average, and gave an order to 10 of 11 that really have none. Its competing phases and elements may have used any of our builds. Put on one zero, their energies agreed within 0.13 meV per atom in nine of ten, but about one magnetic run in fifty ended in another state."}, "notes": ["The moments are spins alone, and a site's is that within a sphere whose radius is about 0.4 of its atom's shortest bond. That holds only a third to three quarters of a 4d or 5d ion's spin.", "The values with spin–orbit coupling rest on a further run, with no atom moved and the spins started along c. All the others leave it out.", "The magnetic orders were compared without spin–orbit coupling, which is strong on W, and can change which is lowest.", "A U can give moments to a compound with one d electron that really has none, as it does the metal SrVO₃, and VO₂, whose ions really pair."], "caution": "Some of these results are doubtful; see the notes after them.", "structure": {"cell": {"a": 11.672, "b": 6.167, "c": 11.938, "beta": 101.61}, "sites": [["Rb", "4e", 0, 0.0956, 0.25], ["W", "4c", 0.25, 0.25, 0], ["Cl", "8f", 0.0783, 0.4003, 0.8962], ["Cl", "8f", 0.1475, 0.0613, 0.535], ["Cl", "8f", 0.2126, 0.4101, 0.1678]], "relaxed_in": "r²SCAN+U+rVV10 (U = 3 eV on W)", "starting_structure": "a calculated one from the Materials Project"}, "values": {"magnetic_order": "antiferromagnetic", "kind_of_order_is_decided_in_this_method": false, "net_moment_μB_per_formula_unit": 0.0, "site_moments_μB": {"W": [0.64, -0.64]}, "with_spin_orbit": {"sizes_of_spin_moments_μB": {"W": 0.62}}, "without_it_on_the_same_k_points": {"sizes_of_spin_moments_μB": {"W": 0.64}}, "list_of_orders": [{"order": "spins opposed in none of the W–W pairs at 6.17 Å, all at 6.60 Å and all at 6.72 Å", "energy_meV_per_magnetic_atom": -0.5}, {"order": "the ground state's order (spins opposed in none of the W–W pairs at 6.17 Å, none at 6.60 Å and all at 6.72 Å)", "energy_meV_per_magnetic_atom": -0.5}, {"order": "spins opposed in all of the W–W pairs at 6.17 Å, half at 6.60 Å and half at 6.72 Å", "energy_meV_per_magnetic_atom": -0.4}, {"order": "spins opposed in none of the W–W pairs at 6.17 Å, all at 6.60 Å and half at 6.72 Å", "energy_meV_per_magnetic_atom": -0.3}, {"order": "parallel spins", "energy_meV_per_magnetic_atom": 0}]}, "ground_state": {"method": "r²SCAN+U+rVV10", "program": "dft", "energy_above_hull_meV_per_atom": 0}, "notes_on_the_results": {"notes": ["By their coarse meshes of k-points, the list's energies can be several meV off.", "The lowest orders that were compared lie within 1 meV per magnetic atom of each other, so in this method the crystal would order only below about 10 K, if at all, unless other pairs of spins couple more strongly.", "The magnetic order is undecided, since the lowest states are too close to rank with confidence. One of them has a net moment of 1.0 μB per formula unit, and the values are for another. Spins are parallel out to 6.60 Å, and opposed in all of the W–W pairs at 6.72 Å and in all at 7.46 Å. The spins form alternating (001) layers, 5.8 Å apart. With its spins parallel, the net moment is 1.00 μB per formula unit, which counts the spin outside the spheres too.", "This is the lowest state found from ten collinear starts. The list's distances and energies, per W, are from rougher runs with fewer k-points, on the structure relaxed from parallel spins. With the full k-points, and relaxed only where that promised a gain, this state lies 0.5 meV per W below parallel spins. Relaxing this order promised next to no gain, so its structure is the one to which the parallel start relaxed. The order that is lowest in the list has no final run to set against this one, so the pattern of the opposed spins is in doubt. The gap depends on the order: in r²SCAN+U+rVV10 and on the same k-points, another state, with a net moment of 1.0 μB per formula unit, has a gap that is 0.16 eV narrower. In the rougher runs, an opposed order at −0.5 meV per W has a gap in r²SCAN+U+rVV10 that is 0.23 eV wider than parallel spins'. The list leaves out further states, from −0.2 up.", "The electrons with a U may settle in several states, and this is the lowest that a search found in this cell.", "The gap in r²SCAN+U+rVV10 may be too narrow, but a U on Mo or W can also open a gap in a crystal that is really a metal."]}}